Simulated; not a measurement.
{"formula": "Mg3CuIn", "space_group": "C2/m", "property": "relaxed structure and formation energy", "method": {"name": "r²SCAN", "program": "dft", "known_error": "On alloys and other crystals with few anions or none in our tests, it missed measured formation enthalpies by 0.05 eV per atom and volumes by 1.5% on average. Its competing phases and elements may have used any of our builds. Put on one zero, their energies agreed within 0.13 meV per atom in nine of ten, but about one magnetic run in fifty ended in another state."}, "notes": ["The hull is built from a list of measured and predicted phases of these elements, in the same method. Most of those were relaxed by a learned potential and then loosely by DFT, which in a few left the potential's cell as it was.", "In our tests the cohesive energies of 22 transition metals missed by 0.4 eV per atom on average, and a compound carries its elements' errors in proportion.", "The states at the Fermi level are averaged over about 0.1 eV.", "A label such as Mg1 counts that element's sites, in the structure's order.", "The formation energy is relative to hcp Mg, fcc Cu and tetragonal In.", "Our list of phases has no other structure of this formula, so none was compared."], "values": {"formation_energy_eV_per_atom": -0.07, "energy_above_hull_meV_per_atom": 52, "cohesive_energy_eV_per_atom": 2.36, "band_gap_eV": 0.0, "states_at_fermi_level_per_eV_per_atom": 0.31, "unenhanced_sommerfeld_coefficient_mJ_per_K2_per_mol_of_atoms": 0.74, "density_g_per_cm3": 4.12, "volume_Å3_per_atom": 20.26, "magnetic_order": "none", "dimensions_of_bonding": 3, "is_polar": false, "nearest_neighbours_Å": {"Mg–Cu": 2.62, "Cu–In": 2.73}, "neighbours": {"Mg1": "3 Cu (1 at 2.62 and 2 at 2.81 Å), 2 In at 2.99 Å and 7 Mg at 3.03 to 3.29 Å", "Mg2": "1 Cu at 2.89 Å, 5 In (1 at 2.90, 2 at 3.09 and 2 at 3.20 Å) and 4 Mg (1 at 3.15, 1 at 3.20 and 2 at 3.26 Å)", "Mg3": "3 Cu (1 at 2.63 and 2 at 2.66 Å), 1 In at 2.95 Å and 8 Mg at 3.03 to 3.29 Å", "Cu": "7 Mg at 2.62 to 2.89 Å, 1 In at 2.73 Å and 2 Cu at 2.95 Å", "In": "1 Cu at 2.73 Å, 8 Mg at 2.90 to 3.20 Å and 1 In at 2.97 Å"}, "lowest_mixture_of_other_formulas": [{"formula": "Mg2In", "space_group": "P-62m", "share_of_atoms": 0.6, "formation_energy_eV_per_atom": -0.13, "structure_is_from": "the Materials Project"}, {"formula": "MgCu2", "space_group": "Fd-3m", "share_of_atoms": 0.2, "formation_energy_eV_per_atom": -0.126, "structure_is_from": "the Materials Project"}, {"formula": "Mg2Cu", "space_group": "Fddd", "share_of_atoms": 0.2, "formation_energy_eV_per_atom": -0.095, "structure_is_from": "the Materials Project"}], "energy_above_that_mixture_meV_per_atom": 52}, "structure": {"cell": {"a": 10.241, "b": 4.525, "c": 8.752, "beta": 92.52}, "sites": [["Mg", "4i", 0.0922, 0, 0.3608], ["Mg", "4i", 0.1285, 0, 0.902], ["Mg", "4i", 0.3884, 0, 0.3655], ["Cu", "4i", 0.246, 0, 0.6079], ["In", "4i", 0.4086, 0, 0.8634]], "relaxed_in": "r²SCAN", "before_relaxation": {"source": "a calculated one from the Alexandria database", "space_group": "C2/m", "cell": {"a": 10.471, "b": 4.53, "c": 8.805, "beta": 91.45}, "sites": [["Mg", "4i", 0.0959, 0, 0.3623], ["Mg", "4i", 0.1264, 0, 0.8967], ["Mg", "4i", 0.3907, 0, 0.3656], ["Cu", "4i", 0.2459, 0, 0.6094], ["In", "4i", 0.4053, 0, 0.866]]}}, "notes_on_the_results": {"notes": ["DFT reaches this structure both by itself and after a learned potential has taken the relaxation's first steps. No distortion of lower symmetry was looked for, except any that an order of spins or orbitals brings, so the crystal may be unstable against one.", "No moments survive from a start with parallel spins."]}, "run_times": {"relaxation_and_ground_state": ["The learned potential PET-MAD, first guess at the structure, which DFT may not use (10 atoms): 14 s on 4 vCPUs (AMD EPYC).", "r²SCAN single point, 3 runs (10 atoms): from 8 s to 10 s (both of those: 48 k-points, spin-polarised) on 4 vCPUs (AMD EPYC), summing to 26 s.", "r²SCAN single point, 2 runs (10 atoms): 9 s (160 k-points, spin-polarised, light settings) and 15 s (450 k-points) on 16 vCPUs (Intel Xeon).", "r²SCAN relaxation, 3 runs (10 atoms): from 5 s (72 k-points, 4 steps) to 19 s (225 k-points, 5 steps) on 16 vCPUs, summing to 37 s.", "r²SCAN single point with band energies (10 atoms, 240 k-points, bands at 324 k-points): 23 s on 16 vCPUs (Intel Xeon).", "Together these used 25 vCPU-minutes."]}}